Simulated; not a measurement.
{"formula": "CsSCN", "space_group": "Pnma", "property": "sound speeds, the Debye temperature, and rough estimates of the thermal conductivity", "method": {"name": "Christoffel's equation for sound, starting from the crystal as relaxed in PBE", "program": "dft", "in_general": "The elastic constants, from strained cells in the ground state's own method, give the speeds and the Debye temperature. Cahill's model gives the conductivity of a glass, and Slack's formula a rough one for the crystal, with no scattering calculated and the anharmonicity guessed from Poisson's ratio. In our test on 51 measured crystals, with r²SCAN's elastic constants, Slack's was typically off by a factor of 2.6, either way. The ground state's own program gives the stresses. Our own scripts fit the elastic constants to them, and apply the published formulas."}, "caution": "Some of these results are doubtful; see the notes after them.", "structure": {"cell": {"a": 8.219, "b": 6.598, "c": 8.51}, "sites": [["Cs", "4c", 0.1867, 0.25, 0.0987], ["C", "4c", 0.1884, 0.25, 0.5533], ["N", "4c", 0.2991, 0.25, 0.4633], ["S", "4c", 0.0376, 0.25, 0.6796]], "relaxed_in": "PBE", "starting_structure": "a calculated one from the Materials Project"}, "values": {"longitudinal_sound_speed_of_a_polycrystal_in_km/s": null, "shear_sound_speed_of_a_polycrystal_in_km/s": null, "Debye_mean_of_the_sound_speeds_in_km/s": null, "highest_sound_speed_in_any_direction_in_km/s": null, "lowest_sound_speed_in_any_direction_in_km/s": null, "acoustic_impedance_of_a_polycrystal_in_MRayl": null, "Debye_temperature_from_the_elastic_constants_in_K": null, "least_lattice_thermal_conductivity_at_300_K_by_Cahill's_model_in_W/(m_K)": null, "lattice_thermal_conductivity_at_300_K_by_Slack's_formula_in_W/(m_K)": null}, "notes_on_the_results": {"notes": ["Sound, from the elastic constants by the DFT code's PBE: there are no speeds to give.", "Elastic constants in GPa (atoms relaxed under strains of about 1%, x along a and y in the plane of a and b): C₁₁ = 16.0, C₁₂ = 3.4, C₁₃ = 9.6, C₂₂ = 10.2, C₂₃ = 0.8, C₃₃ = 17.8, C₄₄ = 0.2, C₅₅ = 5.7, C₆₆ = 1.6.", "Hill's mean would give a bulk modulus of 7.3 GPa and a shear modulus of 2.1 GPa. Those may be far off, and don't count as results, since the strain ε₄ costs too little to tell whether the crystal is mechanically stable."]}, "run_times": {"this_calculation": ["PBE relaxation in a fixed cell for the elastic constants, 7 runs (16 atoms, 54 k-points): from 5 s (3 steps) to 16 s (4 steps) on 16 vCPUs, summing to 72 s."]}}